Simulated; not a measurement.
{"formula": "Ir3PtB3", "space_group": "R-3", "property": "Mössbauer parameters", "of": {"nucleus": "193Ir"}, "method": {"name": "r²SCAN", "program": "dft", "known_error": "These runs use's own PAW data, which differ from the ground state's."}, "notes": ["Spin–orbit coupling is left out, which can move the gradients at and beside Ir and Pt. In our tests it moved some heavy elements' by next to nothing, and Bi's in Bi₂Se₃ by over half."], "values": {"sites": {"Ir": {"isomer_shift_mm_per_s": 0.02, "quadrupole_splitting_mm_per_s": 2.18, "Vzz_1e21_V_per_m2": 13.3, "asymmetry": 0.61, "Vzz_axis": "at 40° to its shortest bond (to B)"}}}, "structure": {"cell": {"a": 6.083, "c": 16.222}, "sites": [["Ir", "18f", 0.0128, 0.3111, 0.1106], ["Pt", "6c", 0, 0, 0.3313], ["B", "18f", 0.0151, 0.3695, 0.9152]], "relaxed_in": "r²SCAN", "starting_structure": "a calculated one from the Alexandria database"}, "ground_state": {"method": "r²SCAN", "program": "dft", "energy_above_hull_meV_per_atom": 93, "magnetic_order": "none"}, "notes_on_the_results": {"notes": ["The parameters are for atoms at rest. Velocities are for the γ ray of 73 keV. The splitting has the sign of eQVzz, for the ground level's tabulated quadrupole moment Q of +751 mb (Stone, IAEA, INDC(NDS)-0833, 2021).", "By Löwdin's projections in the DFT code, Ir's d orbitals hold 7.82 electrons, and dxy + dx²−y² − (dxz + dyz)/2 − dz² is −0.09, with z along the axis of Vzz. These counts move charge from anions to cations, so they compare only between sites with like neighbours, and to about 0.03 electron. A positive imbalance makes Vzz more positive, but uneven p orbitals, which aren't counted, often outweigh it.", "The isomer shift is against Ir metal, from the density at the nucleus by a straight line that is fitted to the measured shifts of 7 sites. So few sites make the known error itself unsure, and five of them are complex ions, which we calculated in salts of our own choice."]}, "run_times": {"this_property": ["r²SCAN single point with electric field gradients (14 atoms, 11×11×11 k-mesh): 82 s on 4 vCPUs (Intel Xeon).", "r²SCAN single point with electric field gradients on a coarser k-mesh as a check (14 atoms, 8×8×8 k-mesh): 39 s on 4 vCPUs (Intel Xeon).", "r²SCAN single point (14 atoms, 8×8×8 k-mesh): 11 s on 16 vCPUs (Intel Xeon).", "Together these used 11 vCPU-minutes."]}}